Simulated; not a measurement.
{"formula": "CsAgUTe3", "space_group": "Cmcm", "property": "lattice thermal conductivity", "of": {"temperature_K": 300}, "method": {"name": "the phonons' Boltzmann equation with three-phonon, four-phonon and isotope scattering but none by spins, and wave-like tunnelling between branches, on forces from r²SCAN+rVV10", "program": "The DFT code, phono3py 4.13 and FourPhonon 1.3, with our own scripts for the force constants", "known_error": "In our test of r²SCAN near 300 K on 44 crystals that are bonded in three dimensions, it lay typically 13% above single crystals' measured values and 50% above polycrystals', and one in ten was off by a factor of 2. None of those was a metal or a magnet, or held hydrogen."}, "notes": ["The crystal is taken as perfectly ordered, and any mixing of its elements on one kind of site, as in a solid solution, would usually lower the conductivity, and greatly if their masses differ widely.", "The conductivity is a mean over directions, for the perfect lattice as it is at 0 K, whether or not that survives to this temperature.", "The force constants were fitted to the forces in 58 randomly displaced supercells, with Born charges found by perturbation theory with PBEsol+U, on the crystal as relaxed in that, with a U of 4 eV on uranium.", "The strongest bonds set the cubic forces' share, which says little of a loosely held atom.", "The carriers' medians are weighted by the heat that each mode carries, and that of the free path needn't be the product of the other two. These medians follow whichever modes still carry the heat, so more scattering can raise them.", "The carriers' speed along a direction is only its part that way, and the figures that name no direction are of the mean.", "Branches are counted from the lowest at each wavevector.", "The phonons' mesh has 750 wavevectors, and a listed mode's share of the heat is that of all its equivalent wavevectors together. The modes nearest Γ also stand for the longer waves that the mesh misses, so their shares, and those of the lowest frequencies, depend on the mesh.", "Tunnelling between branches is in the conductivity, and is left out of the shares of the heat and of the medians.", "An element's sites are numbered in the order in which the structure lists them.", "The heat capacity and the diffusivity too are the vibrations' alone.", "Wavevectors q are in the reciprocal axes of the conventional cell. After ≡ comes the shortest equivalent one.", "The vibrations are calculated without spin–orbit coupling, which can shift them with such heavy atoms.", "The remaining notes are on the crystal's structure and ground state.", "A partly filled 5f shell has several states in r²SCAN, and a calculation can end in one that is up to 0.1 eV per atom above the lowest, with another gap and another ranking of the magnetic orders.", "The ground state's moments on uranium are the spins alone, without the orbital moments that spin–orbit coupling brings. The real moments on uranium, and their order, may be quite different, or they may vanish.", "With moments on an open 5f shell, the gap in r²SCAN+rVV10 was typically one to two thirds of HSE06's in our tests, both without spin–orbit coupling, which may narrow them.", "With spin–orbit coupling a gap in r²SCAN+rVV10 is usually too narrow, so it needn't be nearer the real one than the gap without.", "r²SCAN+rVV10 can choose the wrong magnetic order, or give one to a crystal that really has none."], "caution": "Some of these results are doubtful; see the notes after them.", "structure": {"cell": {"a": 4.455, "b": 16.588, "c": 11.584}, "sites": [["Cs", "4c", 0, 0.2522, 0.25], ["Ag", "4c", 0, 0.5405, 0.25], ["U", "4a", 0, 0, 0], ["Te", "4c", 0, 0.938, 0.25], ["Te", "8f", 0, 0.3738, 0.5452]], "relaxed_in": "r²SCAN+rVV10", "starting_structure": "a calculated one from the Open Quantum Materials Database"}, "values": {"conductivity_W_per_m_K": 1.3, "conductivity_by_axis_W_per_m_K": {"a": 1.7, "b": 0.55, "c": 1.6}, "isotopically_pure_conductivity_W_per_m_K": 1.3, "conductivity_in_100_nm_grains_W_per_m_K": 0.98, "conductivity_by_axis_within_one_100_nm_grain_W_per_m_K": {"a": 1.2, "b": 0.43, "c": 1.3}, "frequency_below_which_heat_is_carried_in_100_nm_grains_cm-1": {"50%": 33, "90%": 81}, "percent_of_heat_by_the_lowest_three_branches_in_100_nm_grains": 53, "lattice_thermal_diffusivity_mm2_per_s": 1.1, "isochoric_heat_capacity_MJ_per_m3_K": 1.14, "heat_carriers": {"median_free_path_nm": 18, "median_speed_km_per_s": 1.3, "median_lifetime_ps": 15, "percent_of_heat_capacity_that_carries_half_the_heat": 2.2}, "heat_carriers_along_the_best_direction": {"median_speed_km_per_s": 0.99, "median_lifetime_ps": 15, "percent_of_heat_capacity_that_carries_half_the_heat": 1.4}, "heat_carriers_along_the_worst_direction": {"median_speed_km_per_s": 0.71, "median_lifetime_ps": 17, "percent_of_heat_capacity_that_carries_half_the_heat": 0.65}, "frequency_below_which_heat_is_carried_cm-1": {"50%": 29, "90%": 73}, "percent_of_heat_by_frequency_cm-1": {"0 to 20": 26, "20 to 30": 27, "30 to 40": 19, "40 to 50": 8, "50 to 60": 5, "60 to 70": 4, "70 to 80": 2, "80 to 90": 4, "90 to 100": 2, "over 100": 4}, "percent_of_heat_by_branch": {"1": 16, "2": 20, "3": 25, "4": 6, "5": 8, "6": 2, "7 to 36": 23}, "modes_that_carry_the_most_heat": [{"branch": 3, "at": "q = (1/15, 0, 0)", "equivalent_wavevectors": 2, "frequency_cm-1": 14, "speed_km_per_s": 2.7, "lifetime_ps": 130, "percent_of_heat": 3.8}, {"branch": 3, "at": "q = (0, 0, 1/5)", "equivalent_wavevectors": 2, "frequency_cm-1": 19, "speed_km_per_s": 3.0, "lifetime_ps": 55, "percent_of_heat": 2.5}, {"branch": 2, "at": "q = (1/15, 0, 1/5)", "equivalent_wavevectors": 4, "frequency_cm-1": 14, "speed_km_per_s": 1.8, "lifetime_ps": 86, "percent_of_heat": 2.1}, {"branch": 3, "at": "q = (0, 1/5, 1/5)", "equivalent_wavevectors": 4, "frequency_cm-1": 20, "speed_km_per_s": 2.9, "lifetime_ps": 30, "percent_of_heat": 1.9}, {"branch": 3, "at": "q = (1/15, 1/5, 1/5)", "equivalent_wavevectors": 8, "frequency_cm-1": 23, "speed_km_per_s": 2.6, "lifetime_ps": 21, "percent_of_heat": 1.9}, {"branch": 3, "at": "q = (1/15, 0, 1/5)", "equivalent_wavevectors": 4, "frequency_cm-1": 21, "speed_km_per_s": 2.8, "lifetime_ps": 31, "percent_of_heat": 1.8}, {"branch": 2, "at": "q = (1/15, 1/5, 1/5)", "equivalent_wavevectors": 8, "frequency_cm-1": 16, "speed_km_per_s": 1.7, "lifetime_ps": 40, "percent_of_heat": 1.6}, {"branch": 3, "at": "q = (1/15, 1/5, 0)", "equivalent_wavevectors": 4, "frequency_cm-1": 17, "speed_km_per_s": 2.5, "lifetime_ps": 31, "percent_of_heat": 1.3}], "heat_capacity_weighted_anharmonic_linewidth_percent_of_frequency": 2.1, "cubic_forces_at_classical_thermal_displacements_percent_of_harmonic": 24, "four_phonon_percent_of_heat_carrying_phonons_scattering": 8, "tunnelling_percent_of_conductivity": 7}, "ground_state": {"method": "r²SCAN+rVV10", "program": "dft", "energy_above_hull_meV_per_atom": 0, "magnetic_order": "antiferromagnetic"}, "notes_on_the_results": {"notes": ["The forces are those of the antiferromagnetic state that was calculated, at 0 K. Its spins then have less symmetry than the crystal, so the fit averages the force constants over their domains, and misses the harmonic forces by 3.7%. Heat that the spins carry is left out, and so is their scattering of phonons. That scattering would lower the lattice's part, above all where the spins are disordered. In our test at 300 K, MnF₂, MnO and MnTe, and NiO and Fe₂O₃ with a U, came out at 0.7 to 1.4 times their measured conductivities, but Cr₂O₃ at 3.4 times.", "The conductivity would be 10% higher without four-phonon scattering, and 1% lower in the relaxation-time approximation.", "Our own correction for the longest sound waves, which phono3py's mesh samples poorly, gives 9% of the conductivity.", "The grains' walls are taken to scatter every phonon. The conductivity in grains includes 0.08 W/(m K) of tunnelling, which was calculated again with the walls' scattering added to the modes' widths. The values by axis within one grain include tunnelling.", "Tunnelling isn't calculated again for the mean values without four-phonon scattering and with one isotope of each element, but is held at 0.08 W/(m K).", "By the fitted force constants, the lowest optical mode at Γ is 33 cm⁻¹, with 42% of its kinetic energy on Te (34% on Te2), 39% on U and 19% on Cs; and the lowest mode of the waves that double the cell, at the zone-boundary point q = (1, 0, 0) ≡ (0, 1, 0), is 18 cm⁻¹, moving the atoms mostly along c, with 47% of its kinetic energy on Te (24% on Te2 and 23% on Te1), 40% on U and 13% on Ag. Under 40 cm⁻¹ the fit can be off by tens of cm⁻¹, and can hide a weak instability. A mode can be low because its atoms are heavy, so these shares needn't show which atom is held most loosely.", "The fitted force constants give no imaginary phonon.", "Its stability wasn't tested further by a spectrum from frozen waves.", "The remaining notes are on the crystal's structure and ground state.", "The ground state's band edges weren't searched for again with spin–orbit coupling, so its gap with that may be too wide."]}, "run_times": {"this_property": ["Drawing of randomly displaced supercells: 2 s on 4 vCPUs (AMD EPYC).", "r²SCAN+rVV10 single point, 62 runs (spin-polarised): from 2.4 min (72 atoms, 4 k-points) to 38 min (120 atoms, 2×2×2 k-mesh) on 16 vCPUs (AMD EPYC), summing to 10 h.", "PBEsol+U single point, 4 runs (24 atoms, spin-polarised): from 26 s (8 k-points, light settings) to 3.7 min (12 k-points) on 4 vCPUs (AMD EPYC), summing to 7.5 min.", "PBEsol+U single point (24 atoms, 64 k-points, spin-polarised): 90 s on 16 vCPUs (AMD EPYC).", "PBEsol+U search for the lowest filling of the orbitals, 2 runs (24 atoms, 4 k-points, spin-polarised, light settings): 2.6 to 8.2 min each on 4 vCPUs (AMD EPYC).", "PBEsol+U relaxation, 2 runs (24 atoms, spin-polarised): 3.1 min (60 k-points, 2 steps) and 5.0 min (24 k-points, 8 steps) on 16 vCPUs (AMD EPYC).", "PBEsol+U single point with band energies, 4 runs (24 atoms, 60 k-points, spin-polarised): from 71 s (bands at 10 k-points) to 2.7 min (bands at 86 k-points) on 16 vCPUs (AMD EPYC), summing to 6.9 min.", "PBEsol+U DFPT permittivity and Born charges with their ground state (24 atoms, 36 k-points, 384-point k-mesh for the field's response in a reduced basis, spin-polarised): 27 min on 32 vCPUs (Intel Xeon).", "phono3py and FourPhonon, phonon Boltzmann transport with three-phonon scattering and randomly sampled four-phonon processes, after a fit of force constants to given forces (12 atoms, 750 three-phonon q-points): 3.4 min on 16 vCPUs (AMD EPYC).", "Together these used 181 vCPU-hours."]}}